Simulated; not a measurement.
{"formula": "AgPbF4", "space_group": "I4/mcm", "property": "refractive index and optical absorption", "method": {"name": "r²SCAN by independent particles, moved to HSE06's gap, without excitons, local fields, phonons or spin–orbit coupling", "program": "dft", "known_error": "We have no test on magnets, and in our tests on 54 other crystals with direct gaps over 1.2 eV, it missed the refractive index measured below the gap by 3% on average."}, "notes": ["The onsets share the error of HSE06's gap. We have no test on such magnets, and in our tests on 44 magnetic insulators of 3d metals HSE06 missed the measured gap by 0.7 eV on average.", "The remaining notes are on the crystal's structure and ground state.", "r²SCAN can choose the wrong magnetic order, or give one to a crystal that really has none."], "caution": "Some of these results are doubtful; see the notes after them.", "structure": {"cell": {"a": 5.794, "c": 11.323}, "sites": [["Ag", "4d", 0, 0.5, 0], ["Pb", "4a", 0, 0, 0.25], ["F", "16l", 0.1869, 0.6869, 0.1271]], "relaxed_in": "r²SCAN", "starting_structure": "a calculated one, made by putting other elements into a structure from the Materials Project or the Crystallography Open Database and relaxing it with the learned potential PET-OMat"}, "values": {"refractive_index_at_long_wavelengths": 1.89, "electronic_permittivity": 3.56, "refractive_index_at_589_nm": 2.17, "refractive_index_at_589_nm_by_polarisation": {"across c": 2.14, "along c": 2.23}, "birefringence_at_long_wavelengths": 0.109, "birefringence_at_589_nm": 0.145, "abbe_number": null, "onset_of_direct_absorption_at_1_per_μm_eV": 2.17, "onset_above_band_gap_eV": 0.11, "onset_of_direct_absorption_at_10_per_μm_eV": 2.4, "direct_absorption_at_589_nm_per_μm": 0, "efficiency_of_an_ideal_solar_cell_0.5_μm_thick_by_direct_absorption_percent": 17.7}, "ground_state": {"method": "r²SCAN", "program": "dft", "energy_above_hull_meV_per_atom": 0, "magnetic_order": "antiferromagnetic"}, "notes_on_the_results": {"notes": ["Every transition is moved up by 1.30 eV, which makes the least direct gap 2.16 eV, as in HSE06. The band gap in HSE06 is 2.06 eV, and without phonons nothing is absorbed between the two.", "The transition across r²SCAN's least direct gap is weak: its Kane energy 2|p|²/m is 0.10 eV, as a mean over polarisations (0.15 across c and 0.00 along c). No transition at that point up to 3.0 eV higher has a mean Kane energy of 1 eV.", "Some polarisation reaches 1 per μm at 2.16 eV, and at 2.34 eV all of them do, a spread of 0.18 eV. By axis, it is first reached at 2.16 eV across c and 2.34 eV along c.", "Up to 9 eV, the mean ε₂, smoothed by 0.1 eV, has peaks of 3.0 at 2.5 eV, 1.3 at 3.1 eV, 2.4 at 5.2 eV and 3.0 at 7.5 eV.", "The mean index rises by 0.2747 from 656 to 486 nm, for an Abbe number of 4.3, which doesn't count, since the crystal absorbs at or near those wavelengths.", "Sunlight (AM1.5G) offers 13.2 mA/cm² above the band gap of 2.06 eV, of which a film 500 nm thick on a mirror, with no reflection at its front, absorbs 10.9 by direct transitions. With only the radiative loss of a perfect absorber with that gap, a film's efficiency would be 17.7%. That is as uncertain as the absorption near the edge.", "The shift exceeds the gap that it corrects, so the strength of the absorption near the edge is uncertain. Where that absorption is strong, the index is uncertain too, even at long wavelengths. In a magnet one shift for all transitions is crude, and those within an ion's own shell, which colour many such crystals, are missing. If p, d or f levels of Pb form a band edge, spin–orbit coupling mixes them, which can brighten a weak or forbidden transition, though not one that parity forbids, and can shrink the spread between polarisations.", "The order of its spins splits polarisations that the given structure makes alike, so the spread of the onsets is unsure, and the birefringence may owe something to that order.", "The remaining notes are on the crystal's structure and ground state.", "Without a U, the gap in r²SCAN of a compound with moments on an open d shell can be several times too narrow."]}, "run_times": {"this_property": ["HSE06 single point with band energies (24 atoms, 3×3×3 k-mesh, bands at 5 k-points, spin-polarised): 1.7 min on 16 vCPUs (Intel Xeon).", "r²SCAN single point with independent-particle optics (24 atoms, 128 k-points, 64-point k-mesh for the optics, 201 bands, k·p interpolation between the k-points, spin-polarised): 61 s on 16 vCPUs (AMD EPYC).", "r²SCAN single point with independent-particle optics (24 atoms, 128 k-points, 1 k-point for the optics, 32 empty bands, spin-polarised): 39 s on 16 vCPUs (Intel Xeon).", "Together these used 53 vCPU-minutes."]}}